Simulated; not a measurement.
{"formula": "Na3Ca2BiO6", "space_group": "Fddd", "property": "Bader charges", "method": {"name": "r²SCAN, with Bader's analysis of the density", "program": "our DFT code", "known_error": "In our tests on over 100 crystals, our DFT code's and VASP's mean charges of an element differed by 0.01 e in the median, and by about 0.3 e at most, in perchlorates, where our DFT code's match a calculation with all the electrons."}, "notes": ["A Bader charge is not an oxidation state: in a salt it's usually smaller, and in an alloy it also counts how the atoms share the space.", "Our own script averages the atoms' charges, and gives any maximum of the density on a bond between two like atoms of a non-metal or metalloid to those atoms.", "The values leave out spin–orbit coupling.", "The remaining notes are on the crystal's structure and ground state.", "The gap in r²SCAN is typically 20 to 30% too narrow, by our tests."], "structure": {"origin_choice": 2, "cell": {"a": 6.695, "b": 9.595, "c": 19.934}, "sites": [["Na", "8a", 0.125, 0.125, 0.125], ["Na", "16g", 0.125, 0.125, 0.2881], ["Ca", "16g", 0.125, 0.125, 0.4555], ["Bi", "8b", 0.125, 0.125, 0.625], ["O", "16f", 0.125, 0.4027, 0.125], ["O", "32h", 0.0992, 0.3711, 0.7981]], "relaxed_in": "r²SCAN", "starting_structure": "a measured one from the Crystallography Open Database"}, "values": {"mean_charges_e": {"Na": 0.86, "Ca": 1.56, "Bi": 2.46, "O": -1.36}, "mean_basin_volumes_Å3": {"Na": 8.3, "Ca": 11.6, "Bi": 12.9, "O": 16.5}}, "ground_state": {"method": "r²SCAN", "program": "our DFT code", "energy_above_hull_meV_per_atom": 0, "magnetic_order": "none"}, "run_times": {"this_property": ["Our DFT code, r²SCAN single point with Bader charges (24 atoms, 135 k-points): 10 s on 16 vCPUs (AMD EPYC)."]}}